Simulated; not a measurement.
{"formula": "ZnV2O4", "space_group": "Cm", "property": "magnetic ground state among collinear orders", "method": {"name": "r²SCAN+U (U = 1 eV on V)", "program": "dft", "known_error": "On oxides and halides with a U in our tests, it told rightly whether a magnet has a net moment or is an antiferromagnet in 158 of 184, missed measured ordered moments by 0.3 μB on average, and gave an order to 10 of 11 that really have none. Its competing phases and elements may have used one too. Put on one zero, their energies agreed within 0.13 meV per atom in nine of ten, but about one magnetic run in fifty ended in another state."}, "notes": ["The moments are spins alone, and a site's is that within a sphere whose radius is about 0.4 of its atom's shortest bond.", "A label such as V2 counts that element's sites, in the structure's order.", "In our tests on oxides, the gap in r²SCAN with a U missed measured ones by 0.5 eV on average, and was about as often too wide as too narrow.", "With a U, an order of the d orbitals can distort a crystal far more than it really does."], "caution": "Some of these results are doubtful; see the notes after them.", "values": {"magnetic_order": "antiferromagnetic", "kind_of_order_is_decided_in_this_method": true, "net_moment_μB_per_formula_unit": 0.0, "site_moments_μB": {"V2": [1.49, -1.49], "V1": [1.47, -1.47], "V3": [1.51, -1.51]}, "list_of_orders": [{"order": "the ground state's order (spins opposed in 2/3 of the V–V pairs at 2.95 Å, 2/3 at 3.02 Å, 1/3 at 3.49 Å and 2/3 at 3.53 Å)", "energy_meV_per_magnetic_atom": -19.4}, {"order": "spins opposed in 2/3 of the V–V pairs at 2.95 Å, 2/3 at 3.02 Å, 1/3 at 3.49 Å and 1/3 at 3.53 Å", "energy_meV_per_magnetic_atom": -19.0}, {"order": "spins opposed in 2/3 of the V–V pairs at 2.95 Å, 2/3 at 3.02 Å, 2/3 at 3.49 Å and 2/3 at 3.53 Å", "energy_meV_per_magnetic_atom": -14.3}, {"order": "spins opposed in none of the V–V pairs at 2.95 Å, 2/3 at 3.02 Å, 1/3 at 3.49 Å and 1/3 at 3.53 Å", "energy_meV_per_magnetic_atom": -8.7}, {"order": "parallel spins", "energy_meV_per_magnetic_atom": 0}]}, "structure": {"cell": {"a": 10.318, "b": 5.943, "c": 5.945, "beta": 124.68}, "sites": [["Zn", "2a", 0, 0, 0], ["Zn", "2a", 0.3756, 0, 0.1257], ["V", "2a", 0.376, 0, 0.6326], ["V", "2a", 0.7542, 0, 0.26], ["V", "4b", 0.1278, 0.2474, 0.6302], ["O", "2a", 0.13, 0, 0.8544], ["O", "2a", 0.1337, 0, 0.4024], ["O", "2a", 0.6232, 0, 0.8663], ["O", "2a", 0.6251, 0, 0.3994], ["O", "4b", 0.3646, 0.2336, 0.8563], ["O", "4b", 0.3857, 0.2376, 0.3961]], "relaxed_in": "r²SCAN+U (U = 1 eV on V)", "starting_structure": "a calculated one from the Materials Project"}, "ground_state": {"method": "r²SCAN+U", "program": "dft", "energy_above_hull_meV_per_atom": 73}, "notes_on_the_results": {"notes": ["By their coarse meshes of k-points, the list's energies can be several meV off.", "The crystal's structure is within 0.1 Å of space group R3m.", "The crystal's relaxation began in space group R3m with 14 atoms in the primitive cell, and didn't keep that symmetry.", "The crystal lies 73 meV per atom above another structure of this formula, one from the Materials Project in space group I4_1/a.", "Spins are opposed in all of the V1–V3 pairs at 2.95 Å and in none of the V3–V3 pairs at 3.00 Å.", "This is the lowest state found from 11 collinear starts. The list's distances and energies, per V, are from rougher runs with fewer k-points, on the structure relaxed from parallel spins. With the two compared states relaxed and with the full k-points, this state lies 25 meV per V below parallel spins. The list leaves out further states, from −2.9 up.", "The electrons with a U may settle in several states, and this is the lowest that a search found in this cell. The orbitals with a U have less symmetry than the starting structure, and the atoms were free to follow. A run that starts from free atoms' orbitals, with high parallel spins, ends instead in another insulating state. That lies 17 meV per atom above the lowest state that a search of the orbitals finds, with both on a starting guess that a learned potential had relaxed and DFT hadn't."]}}